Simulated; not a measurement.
{"formula": "Ba2RhTaO6", "space_group": "Fm-3m", "property": "orbital make-up of the electronic states", "method": {"name": "r²SCAN, with Löwdin's projections of the states", "program": "our DFT code", "known_error": "In our tests on 61 crystals, our DFT code and VASP agreed within 0.05 eV on a centre and 1 point on a share nine times in ten, but another choice of orbitals often changes a share by 10 to 60% of itself, and typically moves a centre by 0.1 eV, or by 0.3 for an early metal's d and 0.7 for a metal's p."}, "notes": ["Our DFT code projects the states on free atoms' orbitals, made orthogonal by Löwdin's method, and our own script averages over energy, so counts and shares are approximate.", "A shell's centre is the mean energy of the middle 80% of its filled states, over all its element's atoms, and its marks are the means around their 10% and 90% points. Its count includes its share of the bonds, so a formally empty shell has one too.", "What a shell has below the lowest energy that is counted, as in the 2s bands of N, O and F, is left out, so its count can be short.", "Energies are from the valence-band top, and states are counted down to −12 eV, or −17 for Ba 5p. A shell may have gaps between its marks, so its centre is a mean and needn't be a level. Weight in a distant band can pull a mark far out, and the centre too.", "The shares of the highest filled and the lowest empty state are means over any states that are degenerate with them. Those within 0.3 eV can differ, since a flatter band nearby can outweigh that state.", "The rest of the states lies in shells that aren't named, such as most elements' outer s, or in no orbital, as between the atoms. Most metals' empty p shells aren't projected on, so their neighbours' counts and shares take in part of that weight.", "The empty d shell of Ba is projected on for the shares, and not for the counts.", "The d shell of Ba is wide enough to take in part of the neighbours' states, so its weight in the filled states can be too high.", "These states are calculated without spin–orbit coupling, which would split Ba 5p and Ta 5d.", "The remaining notes are on the crystal's structure and ground state.", "In our tests on compounds of Rh, Ir, Pd, Pt or Au with oxygen or a halogen, the gap in r²SCAN was typically 30 to 50% narrower than HSE06's, which may itself be too wide."], "caution": "The crystal's structure or ground state is in some doubt; see the notes after the results.", "values": {"filled_shells": {"Ba 5p": {"electrons_per_atom": 5.9, "centre_eV": -11.43, "lower_mark_eV": -11.8, "upper_mark_eV": -9.6}, "Rh 4d": {"electrons_per_atom": 7.3, "centre_eV": -2.54, "lower_mark_eV": -5.8, "upper_mark_eV": -0.2}, "Ta 5d": {"electrons_per_atom": 2.5, "centre_eV": -4.75, "lower_mark_eV": -6.9, "upper_mark_eV": -2.4}, "O 2p": {"electrons_per_atom": 5.1, "centre_eV": -3.47, "lower_mark_eV": -5.9, "upper_mark_eV": -1.4}}, "shares_within_0.3_eV_of_the_valence_band_top_percent": {"Rh 4d": 55, "O 2p": 41, "Ba 5d": 2, "the rest": 1}, "shares_within_0.3_eV_of_the_conduction_band_bottom_percent": {"Rh 4d": 61, "O 2p": 15, "Ta 5d": 11, "the rest": 12}, "shares_of_the_highest_filled_state_percent": {"Rh 4d": 54, "O 2p": 43, "Ba 5d": 1, "the rest": 1}, "shares_of_the_lowest_empty_state_percent": {"Rh 4d": 63, "Ta 5d": 14, "O 2p": 11, "Ba 5d": 1, "the rest": 11}}, "structure": {"cell": {"a": 8.101}, "sites": [["Ba", "8c", 0.25, 0.25, 0.25], ["Rh", "4a", 0, 0, 0], ["Ta", "4b", 0.5, 0.5, 0.5], ["O", "24e", 0.2546, 0, 0]], "relaxed_in": "r²SCAN", "starting_structure": "a calculated one from the Alexandria database"}, "ground_state": {"method": "r²SCAN", "program": "our DFT code", "energy_above_hull_meV_per_atom": 17, "magnetic_order": "none"}, "notes_on_the_results": {"notes": ["The highest energy at which Ba 5p holds most of the states is −11.06 eV, and the next band begins 4.45 eV above that.", "The remaining notes are on the crystal's structure and ground state.", "The crystal lies 17 meV per atom above another structure of this formula, one built by analogy with a form of Ba₂CrTaO₆, in space group P6_3/mmc."]}, "run_times": {"this_property": ["Our DFT code, r²SCAN single point with density of states, 2 runs (10 atoms, 6×6×6 k-mesh, 12×12×12 k-mesh for the density of states): 6 to 7 s each on 16 vCPUs (AMD EPYC).", "Of these, the runs added for the analysis of the shells (methods run: r²SCAN) used 96 vCPU-seconds.", "Of these, the runs added for the analysis of the band edges (methods run: r²SCAN) used 1.9 vCPU-minutes.", "A calculation may also rest on runs that weren't added for it."]}}